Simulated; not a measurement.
{"formula": "Al2W3O12", "space_group": "Pbcn", "property": "band gap under pressure", "method": {"name": "r²SCAN, from cells of slightly less and more volume with the shape and atoms relaxed, at 0 K", "program": "dft", "known_error": "In our tests of r²SCAN on nine mostly stiff crystals without moments, the gap's dE/d ln V was on average 1.0 eV from the measured one and its dE/dP 7 meV per GPa, though a soft crystal's error per GPa can be many times that."}, "notes": ["The slopes leave out spin–orbit coupling, which can change them.", "The remaining notes are on the crystal's structure and ground state.", "In a wide-gap oxide of Ti, V, Nb, Ta, Mo or W, the gap in r²SCAN is typically 0 to 15% below the measured edge of absorption, by our tests."], "caution": "Some of these results are doubtful; see the notes after them.", "values": {"gap_slope_with_pressure_meV_per_GPa": 30.3, "gap_slope_with_log_volume_eV": -1.6, "least_direct_gap_slope_with_log_volume_eV": null, "hydrostatic_bulk_modulus_GPa": 52.8}, "structure": {"cell": {"a": 12.607, "b": 9.075, "c": 9.158}, "sites": [["Al", "8d", 0.1195, 0.2502, 0.0346], ["W", "4c", 0, 0.5239, 0.25], ["W", "8d", 0.1448, 0.1029, 0.3805], ["O", "8d", 0.0208, 0.1815, 0.4263], ["O", "8d", 0.0642, 0.3652, 0.8818], ["O", "8d", 0.0961, 0.4099, 0.1651], ["O", "8d", 0.1394, 0.0902, 0.9076], ["O", "8d", 0.1703, 0.1369, 0.193], ["O", "8d", 0.2444, 0.1818, 0.4922]], "relaxed_in": "r²SCAN", "starting_structure": "a calculated one from the Materials Project"}, "ground_state": {"method": "r²SCAN", "program": "dft", "energy_above_hull_meV_per_atom": 12, "band_gap_eV": 5.03, "band_gap_with_spin_orbit_eV": 4.98, "magnetic_order": "none"}, "notes_on_the_results": {"notes": ["With 2% less and more volume (steps of 0.02 in ln V), and the shape and atoms relaxed, the pressure changes by +1.00 and −1.12 GPa, which is a bulk modulus of 52.8 GPa. Each 1% of volume changes a by 0.53%, b by 0.22% and c by 0.26%.", "The r²SCAN gap changes by +28 meV when squeezed and by −36 meV when stretched, so dE/d ln V is −1.60 eV and dE/dP is 30.3 meV per GPa.", "The least direct gap changes by +23 meV when squeezed and by −43 meV when stretched. Those make no single slope. The squeezed side alone gives a dE/d ln V of −1.15 eV and the stretched side −2.17, and neither counts as a result.", "The remaining notes are on the crystal's structure and ground state.", "The crystal's relaxation began in space group P2_1/c with 68 atoms in the primitive cell, and ended within 0.03 Å of the higher symmetry of space group Pbcn."]}, "run_times": {"this_property": ["r²SCAN relaxation in a fixed cell, 7 runs (68 atoms, 36 k-points): from 33 s (1 step) to 77 s (6 steps) on 16 vCPUs (AMD EPYC), summing to 7.6 min.", "r²SCAN single point with band energies, 3 runs (68 atoms, bands at 37 k-points): from 33 s to 41 s (both of those: 8 k-points) on 16 vCPUs (AMD EPYC), summing to 1.9 min.", "Together these used 2.5 vCPU-hours."]}}